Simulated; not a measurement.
{"compound": "W(C5Me5)(CF3)(CO)3", "formula": "C14H15F3O3W", "g_per_mol": 472.1, "ligands_with_charges_guessed_from_their_bond_lengths": {"C5Me5": "Cc1c(C)c(C)[c-](C)c1C, bound by 5 C", "CF3": "F[C-](F)F, bound by 1 C", "CO": "[C-]#[O+], bound by 1 C"}, "crystal": "The start is a measured structure (at 213 K, Huang et al., 2010, doi:10.1021/om1001183; COD 4065773). As it's used here, it's in Pna2_1 and is made of molecules, with 4 C14H15F3O3W in a primitive cell.", "method": "Plane-wave PAW DFT in VASP 6.6.1, at 520 eV, without spin–orbit coupling. rev-vdW-DF2 relaxed the crystal, with its cell and in its starting symmetry unless a mode at Γ proved clearly unstable, and the free molecule. r²SCAN-D4, r²SCAN+rVV10 and, in all but the dearest crystals, PBE0-D4 are single points on those structures. The compound is taken to stay this crystal and to evaporate whole: melting, other crystal forms, the loss of a ligand and decomposition weren't calculated, so a value doesn't show that it can be sublimed. Each molecule is in a cube that keeps it over 9 Å from its images, with a dipole correction. The crystal's k-mesh is 2×2×1 for its energies, in a primitive cell of 9.1×9.7×16.8 Å, and repeats over at least 10.5 Å for its relaxation. PBE0's exact exchange is cut off at 7 Å in both phases. No larger or smaller molecule was tried in the vapour. Its vibrations weren't calculated, so it has no vapour pressure, and the crystal's stability is untested.", "known_errors": ["In a check against measurements, rev-vdW-DF2 met our marks for enthalpies and temperatures, but missed our mark for changes between like compounds. They're mostly halides, carbonyls, cyclopentadienyls and β-diketonates, with no amide or alkoxide. Some vibrations, single points and gases' shapes were redone after its first scores.", "On 69 measured crystals the enthalpy's mean error was 13% in rev-vdW-DF2, 13% in r²SCAN-D4, 19% in r²SCAN+rVV10 and 11% in PBE0-D4, with biases of +8%, +3%, +17% and +3%. Part of that is the measurements', as two of one compound differ by 13% on average, in the 39 that have several. In rev-vdW-DF2 the change between 92 like pairs was off by 14 kJ/mol (81% of its mean size), with the right sign in 40 of the 53 changes of 10 kJ/mol or more.", "On 29, the kelvins at which a measured pressure is reached were off by 8%, 12%, 8% and 12%, in that order of methods, and the pressures by a mean 1.0, 1.6, 1.0 and 1.7 powers of ten. For the 16 metal-organics, hypothetical packings included, log10 of the calculated pressure over the measured one averaged +1.2, +1.9, +0.1 and +2.4, and 9 M(acac)3's entropies of sublimation were 12 to 20% too high, which r²SCAN+rVV10's high enthalpies offset.", "Hypothetical packings were off by 24% in 25 enthalpies and 15% in 6 temperatures, in rev-vdW-DF2. The worst temperature, ZrBr4's, was off by -44%.", "A second DFT program, our DFT code, repeated 44 early crystals' static energies on the same structures. It differed by a mean 1.5% in r²SCAN+rVV10, but was always lower in rev-vdW-DF2: by 4 to 7% for compounds with carbon, and by up to 18% for halides.", "In small crystals, 680 eV (six tested) or finer grids (five) moved the static energies by 0.6% at most. Another 3 Å on the least vacuum and the mesh's least repeat (eleven) moved them by up to 0.3%, or 2% in SbI3. A larger cell for the vibrations moved six crystals' entropies by up to 1.6%, and their lowest optical modes by up to 7%, but in 39 whose first cell had forces of over 0.04 eV/Å it moved the entropy by up to 6%, and in 17 of those a low mode by 10 to 58%. ", "For a random 30 early molecules of over 35 atoms, a longer search of the gas's shapes, from another seed, gained at most 0.6 kJ/mol (0.3% of the static energy). "], "spin": {"net_unpaired_electrons": "0", "about": "No other spin of the crystal's own molecule was calculated."}, "sublimation": [{"change": "W(C5Me5)(CF3)(CO)3, crystal → W(C5Me5)(CF3)(CO)3, gas", "static_energy_kJ_per_mol": {"rev-vdW-DF2": 115.4, "r²SCAN-D4": 105.4, "r²SCAN+rVV10": 123.3, "PBE0-D4": 100.4, "range": "22.9 kJ/mol, 21% of their mean size"}, "enthalpy_at_298_K_kJ_per_mol_guessed_as_2RT_less": {"rev-vdW-DF2": 110.5, "r²SCAN-D4": 100.5, "r²SCAN+rVV10": 118.3, "PBE0-D4": 95.5, "range": "22.8 kJ/mol, 21% of their mean size"}}], "parts_of_the_first_static_energy_kJ_per_mol": {"parting_the_rigid_molecules_in_rev-vdW-DF2": 119.2, "their_relaxing_in_the_gas_in_rev-vdW-DF2": -3.7, "the_D4_term_of_r²SCAN-D4": 58.8, "the_D4_term_of_PBE0-D4": 94.3}, "in_rev-vdW-DF2": {"mean_bonds_Å": {"measured": {"W–C": 2.207}, "relaxed_crystal": {"W–C": 2.223}, "gas": {"W–C": 2.224}}, "crystal": {"density_g_per_cm3": 2.12, "short_contacts_between_molecules_Å": {"C···H": 2.79, "C···C": 3.36, "F···H": 2.52}, "space_group": "Pna2_1", "hall_symbol": "P 2c -2n", "cell_Å_and_degrees": [16.766, 9.739, 9.058, 90.0, 90.0, 90.0], "fractional_sites": "W 0.1480 0.7748 0.6216; F 0.0255 0.8303 0.3710; F 0.1068 0.6647 0.3069; F 0.1469 0.8784 0.2960; O 0.2950 0.6600 0.4395; O 0.2959 0.9102 0.7804; O 0.1112 0.0911 0.5856; C 0.2404 0.7045 0.5039; C 0.2411 0.8613 0.7202; C 0.1264 0.9743 0.5943; C 0.9494 0.8209 0.7122; C 0.0797 0.8587 0.9641; C 0.9913 0.5429 0.5371; C 0.2047 0.6106 0.9383; C 0.1490 0.4181 0.6716; C 0.1048 0.7872 0.3858; C 0.0229 0.7353 0.7305; C 0.0819 0.7525 0.8449; C 0.0422 0.6116 0.6506; C 0.1381 0.6405 0.8332; C 0.1133 0.5536 0.7130; H 0.9019 0.7826 0.7859; H 0.9269 0.8173 0.5983; H 0.9602 0.9289 0.7412; H 0.0535 0.9555 0.9247; H 0.1394 0.8810 0.0079; H 0.0427 0.8220 0.0570; H 0.9528 0.4671 0.5934; H 0.9528 0.6165 0.4790; H 0.0272 0.4878 0.4546; H 0.2276 0.7044 0.9911; H 0.2546 0.5586 0.8831; H 0.1833 0.5429 0.0274; H 0.1178 0.3343 0.7301; H 0.2125 0.4120 0.7015; H 0.1433 0.3979 0.5525"}, "gas": {"W(C5Me5)(CF3)(CO)3": {"search": "The learned potential OrbMol-v2 relaxed 32 shaken starts, with any groups turned, and no other isomer tried. DFT relaxed the shape that it has in the crystal's start, and the potential's lowest. They ended within 0.3 kJ/mol. One ring was then turned halfway to its next atom and it was relaxed again, which gained under 0.3 kJ/mol, if anything.", "ligand_atoms_at_bonding_distance": "W has 9 C", "dipole_D": 7.75, "structure_Å": "W -0.252 -0.069 0.168; F 1.533 2.418 0.566; F 2.518 0.621 1.359; F 0.942 1.608 2.515; O 0.540 -1.832 2.671; O -3.042 -1.179 1.134; O -1.878 2.573 0.765; C 0.241 -1.139 1.783; C -2.005 -0.759 0.794; C -1.260 1.598 0.602; C -0.950 -2.979 -1.482; C 2.132 -2.384 -0.854; C -2.269 -0.263 -2.575; C 2.727 0.621 -1.681; C 0.016 1.983 -2.613; C 1.266 1.222 1.234; C -0.285 -1.637 -1.541; C 1.106 -1.376 -1.271; C -0.880 -0.414 -2.033; C 1.372 -0.008 -1.614; C 0.148 0.597 -2.061; H -0.800 -3.519 -2.433; H -2.033 -2.892 -1.317; H -0.537 -3.602 -0.677; H 1.681 -3.212 -0.289; H 2.909 -1.930 -0.224; H 2.627 -2.817 -1.741; H -2.652 0.757 -2.431; H -2.280 -0.474 -3.659; H -2.973 -0.956 -2.094; H 3.416 0.194 -0.943; H 2.685 1.705 -1.518; H 3.151 0.444 -2.686; H 0.302 2.000 -3.679; H 0.666 2.690 -2.078; H -1.016 2.353 -2.539"}}}, "run_times": ["r²SCAN single point on a molecule, to choose its spin, in VASP (36 atoms): 72 s on 16 vCPUs (AMD EPYC).", "rev-vdW-DF2 relaxation of a crystal and its cell in VASP (144 atoms): 2,860 s on 16 vCPUs (Intel Xeon).", "single points on a crystal, up to r²SCAN+rVV10, in VASP (144 atoms): 598 s on 16 vCPUs (AMD EPYC).", "single points on a crystal, up to PBE0, in VASP (144 atoms): 3,649 s on 16 vCPUs (AMD EPYC).", "rev-vdW-DF2 single point on a molecule in its crystal's shape, in VASP (36 atoms): 103 s on 16 vCPUs (AMD EPYC).", "a search of a molecule's shapes, with the learned potential OrbMol-v2 (36 atoms): 172 s on 8 vCPUs (AMD EPYC).", "rev-vdW-DF2 relaxation of a molecule in VASP, 3 runs (36 atoms): 1,431 to 2,860 s each on 16 vCPUs (AMD EPYC, Intel Xeon).", "single points on a molecule, up to r²SCAN+rVV10, in VASP (36 atoms): 341 s on 16 vCPUs (Intel Xeon).", "single points on a molecule, up to PBE0, in VASP (36 atoms): 175 s on 16 vCPUs (Intel Xeon)."]}